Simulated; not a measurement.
{"formula": "K2EuCuCl6", "space_group": "P-1", "property": "orbital make-up of the electronic states", "method": {"name": "r²SCAN+U+rVV10 (U = 3 eV on Cu), with Löwdin's projections of the states", "program": "our DFT code", "known_error": "In our tests on eleven compounds of Cr to Ni, VASP's U, which acts on other orbitals than our DFT code's, gave the d states 1 to 9 points more of the valence edge, in one made the lowest empty state another band's, and moved the d states' centre up by up to 0.4 eV and the anion's p down by up to 0.6 in the five where those were compared, while another choice of orbitals often changes a share by 10 to 60% of itself."}, "notes": ["Our DFT code projects the states on free atoms' orbitals, made orthogonal by Löwdin's method, and our own script averages over energy, so counts and shares are approximate.", "A shell's centre is the mean energy of the middle 80% of its filled states, over all its element's atoms, and its marks are the means around their 10% and 90% points. Its count includes its share of the bonds, so a formally empty shell has one too.", "Energies are from the Fermi level, and states are counted down to −12 eV, or −17 for K 3p, Eu 5d and Cl 3p. A shell may have gaps between its marks, so its centre is a mean and needn't be a level. Weight in a distant band can pull a mark far out, and the centre too.", "The U lowers the filled states of the shell that it acts on and raises the empty ones, so these figures depend on its size.", "Densities of states are of both spins, and are converged to about 5%, except beside narrow peaks and in dips. Those at the Fermi level are averaged over about 0.1 eV, so beside a steep edge they take in its tail.", "The empty d shell of K isn't projected on, though those of Ca, Sr and Ba are. So the other atoms' figures take in part of that weight, and can read up to about a fifth higher than they would beside one of those three.", "The rest of the states lies in shells that aren't named, such as most elements' outer s, or in no orbital, as between the atoms. Most metals' empty p shells aren't projected on, so their neighbours' counts and shares take in part of that weight.", "The d shell of Eu is wide enough to take in part of the neighbours' states, so its weight in the filled states and at the Fermi level can be too high.", "These states are calculated without spin–orbit coupling, which would split Eu 4f.", "The remaining notes are on the crystal's structure and ground state.", "r²SCAN can make the volume of a compound of divalent Eu 5% too small.", "r²SCAN+U+rVV10 can choose the wrong magnetic order, or give one to a crystal that really has none.", "With a U, an order of the d orbitals can distort a crystal far more than it really does."], "caution": "The crystal's structure or ground state is in some doubt; see the notes after the results.", "values": {"filled_shells": {"K 3p": {"electrons_per_atom": 6.0, "centre_eV": -13.27, "lower_mark_eV": -13.3, "upper_mark_eV": -13.2}, "Eu 5d": {"electrons_per_atom": 1.6, "centre_eV": null, "lower_mark_eV": null, "upper_mark_eV": -2.3}, "Eu 4f": {"electrons_per_atom": 6.6, "centre_eV": -0.68, "lower_mark_eV": -1.2, "upper_mark_eV": -0.3}, "Cu 3d": {"electrons_per_atom": 9.6, "centre_eV": -2.83, "lower_mark_eV": -4.4, "upper_mark_eV": -1.3}, "Cl 3p": {"electrons_per_atom": 5.6, "centre_eV": -3.09, "lower_mark_eV": -4.5, "upper_mark_eV": -2.0}}, "states_at_the_fermi_level_per_eV_per_atom": 0.41, "mean_states_per_eV_per_atom_in_ranges_from_the_fermi_level": {"−1.5 to 0 eV": 0.61, "−0.3 to 0 eV": 0.34, "0 to 0.3 eV": 0.32, "0 to 1.5 eV": 0.066}, "shares_at_the_fermi_level_percent": {"Eu 4f": 63, "Cu 3d": 21, "Cl 3p": 14, "Eu 5d": 1, "the rest": 2}, "states_at_the_fermi_level_per_eV_per_atom_of_its_element": {"Eu 5d": 0.032, "Eu 4f": 2.57, "Cu 3d": 0.85, "Cl 3p": 0.092}}, "structure": {"cell": {"a": 6.893, "b": 7.029, "c": 7.294, "alpha": 118.4, "beta": 117.58, "gamma": 90.43}, "sites": [["K", "2i", 0.2487, 0.7388, 0.4948], ["Eu", "1a", 0, 0, 0], ["Cu", "1e", 0.5, 0.5, 0], ["Cl", "2i", 0.1937, 0.3301, 0.989], ["Cl", "2i", 0.2388, 0.2781, 0.5001], ["Cl", "2i", 0.3512, 0.8145, 0.0351]], "relaxed_in": "r²SCAN+U+rVV10 (U = 3 eV on Cu)", "starting_structure": "a calculated one from the Materials Project"}, "ground_state": {"method": "r²SCAN+U+rVV10", "program": "our DFT code", "energy_above_hull_meV_per_atom": 38, "magnetic_order": "ferrimagnetic", "kind_of_order_is_decided_in_this_method": false}, "notes_on_the_results": {"notes": ["Part of Eu 5d lies far down, among the s bands, which pull its lower mark down to −15.4 eV, and can pull its centre too, which comes out at −6.00 eV, so neither is given as a value.", "Within 1.5 eV of the Fermi level the density of states, per eV and atom and averaged over about 0.1 eV, is highest (1.33) at −0.50 eV. It stays above half of that from −0.68 to −0.43 eV. Within 1.5 eV of the Fermi level it is lowest (0.000) at the upper end of that range.", "The remaining notes are on the crystal's structure and ground state.", "The crystal's relaxation began in space group Fm-3m with 10 atoms in the primitive cell, and didn't keep that symmetry.", "The magnetic order is undecided, since the lowest states are too close to rank with confidence.", "Against the structure on which the magnetic orders were first compared, the lowest one's relaxation strains the crystal by up to 5.9% and shifts atoms by up to 0.35 Å.", "The electrons with a U may settle in several states, and this is the lowest that a search found in this cell.", "r²SCAN puts europium's filled 4f states too high, which often closes a gap, and then makes its magnetic order unreliable. In that functional the crystal's electrons nearly fill whole bands, so the real one may well be a semiconductor.", "The search for the ground state has two passes, and its times and messages cover both. That descent is used where it ends clearly lower. The competing phases had no such descent, so a magnetic one may have a lower state too, which would raise the crystal against it.", "The filling of the orbitals can lower the symmetry, and so split sites and k-points that would be equivalent. The space group, polarity and names of k-points here are those of the structure with any slight distortion averaged out."]}, "run_times": {"this_property": ["Our DFT code, r²SCAN+U+rVV10 single point with density of states (20 atoms, 100 k-points, 600-point k-mesh for the density of states, spin-polarised): 9.9 min on 16 vCPUs (Intel Xeon)."]}}